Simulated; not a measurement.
{"fragment": "C2H6", "formula": "C2H6", "face": "hexagonal MoSi₂(10-11)", "about": "Part of a network of reactions for the thermal atomic layer deposition of MoSi2 on itself. The slab was cut from the crystal at rev-vdW-DF2's lattice (a = 4.612, c = 6.600 Å), and is 6.8 Å thick, with its lowest 45% of atoms held and Si outermost. In rev-vdW-DF2 it had the lowest surface energy, by only 0.7%, of 24 endings of 6 low-index faces that aren't polar, each in its smallest cell, at chemical potentials midway between those of the film's equilibria with its two neighbouring solids. In rev-vdW-DF2's tests of this slab with Cl, CO and an adatom, a finer k-mesh than the energies' moved an energy of adsorption by up to 0.02 eV (1.5%), a wider cell (where the site was the same) by 0.02 eV (1.3%), and more held layers by 0.03 eV (2.0%), where the percentages are of those energies' mean size. The solid MoSi2 of a cycle's reactions is the usual form, against which this one's static energy is +0.028 eV an atom in rev-vdW-DF2. The film is taken to be this form of the crystal, though it may grow in another, or be amorphous.", "method": "Plane-wave PAW DFT. rev-vdW-DF2 made the structures and vibrations, from starts that learned potentials proposed, and r²SCAN+rVV10, optB88-vdW and RPBE are single points on those structures. optB88-vdW is close kin to rev-vdW-DF2, so their agreement shows little, and RPBE has no dispersion, so it binds large fragments too weakly. A star marks what is adsorbed. Each fragment is alone in its cell on a clean face, where a film that grows is crowded and rough. Energies are electronic, with no zero-point energy unless they say so. The slab is Mo18Si42, with its lowest 27 atoms held, in a cell of 1.07 nm² by 25 Å, with a dipole correction. Its k-mesh is 2×2 shifted for structures and 3×3 for energies, which are extrapolated from a Gaussian smearing of 0.2 eV. Each energy had a search for lower electronic states. rev-vdW-DF2's also tested for a magnet, and the other methods have spin only where it found one. Free molecules and solids were relaxed in rev-vdW-DF2 too, in cells and meshes of their own, and each method has one cutoff for them and the slab. Atoms count as bonded within 1.22 times the sum of their covalent radii plus 0.1 Å, and hollows of different stacking aren't told apart. Wavenumbers are with the slab held still, so by the reduced mass the stretch of a bond to one of its atoms is too low, by up to about half where that atom is much the lighter.", "search": "The learned potential PET-MAD relaxed 40 starts, which were made by docking it at random sites. It then tried 16 changes to the lowest. Another learned potential relaxed 96 more starts. DFT relaxed 5 of the proposed structures.", "known_errors": ["Against 9 binding energies of H, O and small molecules on Ru, Rh and Ir, derived from measurements, the mean absolute error was 0.33 eV (29% of the mean size) in rev-vdW-DF2, 0.49 (43%) in r²SCAN+rVV10, 0.33 (29%) in optB88-vdW and 0.29 (25%) in RPBE. In rev-vdW-DF2, all of them were too strong. RPBE's error is mostly that of NH₃ and two alkanes, which it binds too weakly or not at all. In rev-vdW-DF2, 7 differences between them of over 0.2 eV (0.61 on average) were 25% off, and 100% had the right sign. So rev-vdW-DF2 missed our pass mark (0.2 eV and 25%, with differences under 50% off and 85% right in sign). Trends between faces are barely tested. No measured case had a halogen, a precursor or a large ligand, or was on Mo or a compound.", "A random 75 early fragments were searched again, about three times as hard and from another seed. In rev-vdW-DF2 that found a state over 0.1 eV lower (3% of a mean formation energy) in 6 of them, by at most 0.8 eV. The larger ones among them had had about 50 to 65 starts on PET-MAD, where later ones have 112."], "adsorption_energy_eV": {"reaction": "C2H6(g) → C2H6*", "rev-vdW-DF2": -0.25, "r²SCAN+rVV10": -0.25, "optB88-vdW": -0.31, "RPBE": 0.12, "range": "0.43 eV, 185% of their mean size (0.06 eV without RPBE)", "signs": "differ, but only by RPBE's"}, "formation_energy_eV": {"reaction": "2 CH4(g) → C2H6* + H2(g)", "rev-vdW-DF2": 0.47, "r²SCAN+rVV10": 0.55, "optB88-vdW": 0.41, "RPBE": 0.94, "range": "0.53 eV, 89% of their mean size (0.14 eV without RPBE)", "signs": "agree"}, "desorption": {"about": "Whole, by detailed balance with an ideal gas, assuming that every collision sticks with no barrier, on 15 sites a nm². It may react sooner. The adsorbate's atoms vibrate harmonically on a rigid slab, with imaginary modes and those under 50 cm⁻¹ raised to that, which understates the entropy of what is loosely bound.", "°C": [200, 300, 400], "rev-vdW-DF2_zero_point_change_on_adsorbing_eV": 0.01, "free_energy_of_adsorption_at_10_Pa_eV": {"rev-vdW-DF2": [0.7, 0.88, 1.06], "r²SCAN+rVV10": [0.7, 0.88, 1.06], "optB88-vdW": [0.64, 0.82, 1.0]}, "log10_rate_constant_per_s": {"rev-vdW-DF2": [11.6, 11.9, 12.1], "r²SCAN+rVV10": [11.6, 11.9, 12.1], "optB88-vdW": [11.0, 11.4, 11.6], "range": [0.6, 0.5, 0.5]}, "unbound_at_this_structure_or_too_weakly_bound_for_a_rate_in": ["RPBE"]}, "in_rev-vdW-DF2": {"bonded": "no bond to the slab", "bonds_to_the_slab_Å": "none, and the nearest contact is 3.02 Å", "own_bonds_Å": {"C1–H2": 1.1, "C1–H3": 1.1, "C1–H4": 1.1, "C1–C5": 1.53, "C5–H6": 1.1, "C5–H7": 1.1, "C5–H8": 1.1}, "bader_charge_e": -0.03, "bader_charges_e": {"C1": 0.03, "H2": -0.03, "H3": -0.01, "H4": -0.01, "C5": 0.03, "H6": -0.01, "H7": -0.03, "H8": -0.01}, "work_function_eV": {"clean": 5.07, "with_it": 4.99}, "largest_move_of_a_slab_atom_Å": 0.01, "wavenumbers_cm-1": "24i 15i 49 60 82 101 306 797 799 984 1173 1177 1356 1365 1437 1442 1446 1447 2915 2924 2971 2976 3002 3008", "structure_Å": "C1 0.00 0.00 3.03; H2 0.90 0.10 2.41; H3 0.31 0.17 4.07; H4 -0.69 0.81 2.75; C5 -0.65 -1.37 2.85; H6 0.04 -2.18 3.12; H7 -0.97 -1.52 1.81; H8 -1.55 -1.47 3.48"}, "run_times": ["a search for a fragment's poses with the learned potential PET-MAD (68 atoms): 286 s on 16 vCPUs (Intel Xeon).", "relaxations with a learned potential, and not DFT (68 atoms): 15 s on one shared H100.", "rev-vdW-DF2 relaxation of a slab, 6 runs (60 to 68 atoms): 35 to 332 s each on 16 vCPUs (AMD EPYC, Intel Xeon).", "rev-vdW-DF2 single point on a slab, with a search for lower electronic states, 3 runs (60 to 68 atoms): 21 to 159 s each on 16 vCPUs (AMD EPYC, Intel Xeon).", "r²SCAN+rVV10 single point on a slab, with a search for lower electronic states, 2 runs (60 to 68 atoms): 94 to 142 s each on 16 vCPUs (AMD EPYC, Intel Xeon).", "optB88-vdW single point on a slab, with a search for lower electronic states, 2 runs (60 to 68 atoms): 38 to 40 s each on 16 vCPUs (AMD EPYC, Intel Xeon).", "RPBE single point on a slab, with a search for lower electronic states, 2 runs (60 to 68 atoms): 16 to 33 s each on 16 vCPUs (AMD EPYC, Intel Xeon).", "rev-vdW-DF2 force constants of an adsorbate by finite differences in the DFT code, 2 runs (68 atoms): 159 to 202 s each on 16 vCPUs (AMD EPYC)."]}